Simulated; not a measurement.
{"formula": "Ni2FePdO6", "space_group": "R3", "property": "relaxed structure and formation energy", "method": {"name": "r²SCAN+U (U = 2.4 eV on Ni and 2.5 eV on Fe)", "program": "dft", "known_error": "On oxides and halides with a U in our tests, it missed measured formation enthalpies by 0.03 eV per atom and volumes by 1% on average. Its competing phases and elements may have used any of our builds. Put on one zero, their energies agreed within 0.13 meV per atom in nine of ten, but about one magnetic run in fifty ended in another state."}, "notes": ["A learned potential took the relaxation's first steps, and DFT finished it. No distortion of lower symmetry was looked for, except any that an order of spins or orbitals brings, so the crystal may be unstable against one.", "The hull is built from a list of measured and predicted phases of these elements, in the same method. Most of those were relaxed by a learned potential and then loosely by DFT, which in a few left the potential's cell as it was.", "The energies of the metals with a U, and of O₂, F₂ and Cl₂, each have a shift that is fitted to measured formation enthalpies.", "A label such as Ni1 counts that element's sites, in the structure's order.", "Our list of phases has no other structure of this formula, so none was compared.", "r²SCAN+U can choose the wrong magnetic order, or give one to a crystal that really has none."], "caution": "Some of these results are doubtful; see the notes after them.", "structure": {"cell": {"a": 5.042, "c": 13.654}, "sites": [["Ni", "3a", 0, 0, 0], ["Ni", "3a", 0, 0, 0.2986], ["Fe", "3a", 0, 0, 0.5023], ["Pd", "3a", 0, 0, 0.8018], ["O", "9b", 0.003, 0.305, 0.3977], ["O", "9b", 0.0286, 0.6658, 0.5649]], "relaxed_in": "r²SCAN+U (U = 2.4 eV on Ni and 2.5 eV on Fe)", "before_relaxation": {"source": "a calculated one, made by putting other elements into a structure from the Materials Project or the Crystallography Open Database and relaxing it with the learned potential PET-OMat", "space_group": "R3", "cell": {"a": 5.096, "c": 13.86}, "sites": [["Ni", "3a", 0, 0, 0], ["Ni", "3a", 0, 0, 0.2938], ["Fe", "3a", 0, 0, 0.4952], ["Pd", "3a", 0, 0, 0.8016], ["O", "9b", 0.0077, 0.3083, 0.3974], ["O", "9b", 0.0314, 0.6725, 0.5613]]}}, "values": {"formation_energy_eV_per_atom": -1.059, "energy_above_hull_meV_per_atom": 55, "band_gap_eV": 0.0, "states_at_fermi_level_per_eV_per_atom": 0.21, "unenhanced_sommerfeld_coefficient_mJ_per_K2_per_mol_of_atoms": 0.49, "density_g_per_cm3": 6.22, "volume_Å3_per_atom": 10.02, "magnetic_order": "ferrimagnetic", "kind_of_order_is_decided_in_this_method": false, "net_moment_μB_per_formula_unit": 2.0, "dimensions_of_bonding": 3, "is_polar": true, "nearest_neighbours_Å": {"Fe–O": 1.96, "Ni–O": 1.98, "Pd–O": 2.0}, "neighbours": {"Ni1": "6 O (3 at 1.98 and 3 at 2.07 Å) [NiO₆ octahedron, angles 80 to 102°]", "Ni2": "6 O (3 at 1.98 and 3 at 2.04 Å) [NiO₆ octahedron, angles 81 to 100°]", "Fe": "6 O (3 at 1.96 and 3 at 2.09 Å) [FeO₆ octahedron, angles 79 to 102°]", "Pd": "6 O (3 at 2.00 and 3 at 2.02 Å) [PdO₆ octahedron, angles 82 to 99°]", "O1": "2 Ni at 1.98 and 2.04 Å, 1 Pd at 2.00 Å and 1 Fe at 2.09 Å", "O2": "1 Fe at 1.96 Å, 2 Ni at 1.98 and 2.07 Å and 1 Pd at 2.02 Å"}, "shortest_distances_of_other_pairs_Å": {"Ni–Pd": 2.71, "Ni–Fe": 2.78, "Fe–Pd": 2.95, "Ni–Ni": 2.95}, "lowest_mixture_of_other_formulas": [{"formula": "NiPdO3", "space_group": "R-3", "share_of_atoms": 0.5, "formation_energy_eV_per_atom": -0.86, "structure_is_by_analogy": true}, {"formula": "NiFe2O4", "space_group": "Imma", "share_of_atoms": 0.35, "formation_energy_eV_per_atom": -1.598, "structure_is_from": "the Materials Project"}, {"formula": "Ni7O8", "space_group": "Fm-3m", "share_of_atoms": 0.107, "formation_energy_eV_per_atom": -1.166, "structure_is_from": "our own calculations"}, {"formula": "O2", "share_of_atoms": 0.043}], "energy_above_that_mixture_meV_per_atom": 55}, "notes_on_the_results": {"notes": ["The states at the Fermi level are averaged over about 0.1 eV. Its bands overlap so little that this average may be what gives it most of them, so they and the Sommerfeld coefficient are only rough.", "Through its 6 O, Ni1 shares a face with 1 Pd, edges with 3 Ni, and corners with 6 Fe and 3 Pd. Through its 6 O, Ni2 shares a face with 1 Fe, edges with 3 Ni, and corners with 3 Fe and 6 Pd. Through its 6 O, Fe shares a face with 1 Ni, edges with 3 Pd, and corners with 9 Ni. Through its 6 O, Pd shares a face with 1 Ni, edges with 3 Fe, and corners with 9 Ni.", "The formation energy is relative to Ni's fitted energy, Fe's fitted energy, fcc Pd (ferromagnetic in r²SCAN, unlike the real metal; the moments lower that metal by about 10 meV per Pd atom) and O₂'s fitted energy.", "The magnetic order is undecided, since the lowest states are too close to rank with confidence.", "Against the structure on which the magnetic orders were first compared, the lowest one's relaxation shifts atoms by up to 0.08 Å.", "The Fe ions lie on a symmetry axis and, by a rough count from the net moment, may have their d level partly filled, and no run started from a Jahn–Teller distortion that alternates from ion to ion. So r²SCAN+U could have missed a gap that needs such a distortion, or an order of the orbitals or charges.", "Occupations of the d shells' natural orbitals, out of 1 for each spin, with U = 2.5 eV on Fe and 2.4 eV on Ni: Ni1, majority 1.00, 0.99 × 2, 0.94 × 2 and minority 1.00, 0.99 × 2, 0.19 × 2; Ni2, majority 0.99 × 3, 0.93 × 2 and minority 0.99 × 3, 0.19 × 2; Fe, majority 1.00 × 3, 0.99 × 2 and minority 0.26 × 2, 0.10 × 2, 0.09.", "The electrons with a U may settle in several states, and this is the lowest that a search found in this cell.", "It has no gap, as the valence and conduction bands overlap, by at least 0.10 eV.", "The crystal comes out as a metal with its U, which suits insulators: a U favours moments, and an order of charges or orbitals that would open a gap can be missed."]}, "run_times": {"relaxation_and_ground_state": ["The learned potential PET-OMat, first guess at the structure, which DFT may not use (10 atoms): 8 s on 4 vCPUs (AMD EPYC).", "r²SCAN+U single point, 17 runs (10 atoms): from 10 s (4×4×4 k-mesh, spin-polarised, light settings) to 44 s (98 k-points, spin-polarised) on 4 vCPUs, summing to 6.4 min.", "r²SCAN+U single point, 9 runs (spin-polarised): from 15 s to 28 s (both of those: 10 atoms, 10×10×10 k-mesh) on 16 vCPUs (AMD EPYC), summing to 3.1 min.", "r²SCAN+U search for the lowest filling of the orbitals, 3 runs (10 atoms, 3×3×3 k-mesh, spin-polarised, light settings): 10 to 47 s each on 4 vCPUs, summing to 73 s.", "r²SCAN+U relaxation, 5 runs (10 atoms, 432 k-points, spin-polarised): from 17 s to 34 s (both of those: 6 steps) on 16 vCPUs, summing to 2.1 min.", "r²SCAN+U single point (10 atoms, 98 k-points, spin-polarised): 2.0 min on 4 vCPUs (AMD EPYC 7R43).", "r²SCAN+U single point with band energies, 5 runs (10 atoms, 10×10×10 k-mesh, spin-polarised): from 20 s (bands at 28 k-points) to 50 s (bands at 671 k-points) on 16 vCPUs (AMD EPYC), summing to 3.0 min.", "Together these used 2.8 vCPU-hours."]}}